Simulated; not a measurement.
{"formula": "BiMn2O6", "space_group": "P-31m", "property": "magnetic ground state among collinear orders", "method": {"name": "r²SCAN+U (U = 1.7 eV on Mn)", "program": "dft", "known_error": "On oxides and halides with a U in our tests, it told rightly whether a magnet has a net moment or is an antiferromagnet in 158 of 184, missed measured ordered moments by 0.3 μB on average, and gave an order to 10 of 11 that really have none. Its competing phases and elements may have used any of our builds. Put on one zero, their energies agreed within 0.13 meV per atom in nine of ten, but about one magnetic run in fifty ended in another state."}, "notes": ["The moments are spins alone, and a site's is that within a sphere whose radius is about 0.4 of its atom's shortest bond.", "The values with spin–orbit coupling rest on a further run, with no atom moved and the spins started along c. All the others leave it out.", "In our tests on oxides, the gap in r²SCAN with a U missed measured ones by 0.5 eV on average, and was about as often too wide as too narrow."], "caution": "Some of these results are doubtful; see the notes after them.", "values": {"magnetic_order": "antiferromagnetic", "kind_of_order_is_decided_in_this_method": true, "net_moment_μB_per_formula_unit": 0.0, "site_moments_μB": {"Mn": [2.56, -2.56]}, "with_spin_orbit": {"sizes_of_spin_moments_μB": {"Mn": 2.56}}, "without_it_on_the_same_k_points": {"sizes_of_spin_moments_μB": {"Mn": 2.56}}, "list_of_orders": [{"order": "parallel spins", "energy_meV_per_magnetic_atom": 0}, {"order": "the ground state's order (spins opposed in none of the Mn–Mn pairs at 2.86 Å and half at 4.72 Å)", "energy_meV_per_magnetic_atom": 15.8}, {"order": "spins opposed in none of the Mn–Mn pairs at 2.86 Å and all at 4.72 Å", "energy_meV_per_magnetic_atom": 30}, {"order": "spins opposed in 1/3 of the Mn–Mn pairs at 2.86 Å and all at 4.72 Å", "energy_meV_per_magnetic_atom": 46}, {"order": "spins opposed in all of the Mn–Mn pairs at 2.86 Å and all at 4.72 Å", "energy_meV_per_magnetic_atom": 100}]}, "structure": {"cell": {"a": 4.956, "c": 9.423}, "sites": [["Bi", "1a", 0, 0, 0], ["Bi", "1b", 0, 0, 0.5], ["Mn", "4h", "1/3", "2/3", 0.2579], ["O", "6k", 0.3538, 0, 0.3701], ["O", "6k", 0.3807, 0, 0.8508]], "relaxed_in": "r²SCAN+U (U = 1.7 eV on Mn)", "starting_structure": "a calculated one from the Alexandria database"}, "ground_state": {"method": "r²SCAN+U", "program": "dft", "energy_above_hull_meV_per_atom": 0}, "notes_on_the_results": {"notes": ["By their coarse meshes of k-points, the list's energies can be several meV off.", "The crystal's relaxation began in space group P-31m with 9 atoms in the primitive cell, and didn't keep that symmetry.", "Spins are parallel out to 2.86 Å, and opposed in all of the Mn–Mn pairs at 4.56 Å and in none at 4.86 Å. The spins form (001) layers 4.6 to 4.9 Å apart, two up and two down.", "This is the lowest state found from 15 collinear starts. The list's distances and energies, per Mn, are from rougher runs with fewer k-points, on the structure to which parallel spins first relaxed. With the two compared states relaxed and with the full k-points, this state lies 10.9 meV per Mn below parallel spins. The list leaves out further states, from +49 up.", "This order ends lower than in the list, after a relaxation that shifts atoms by up to 0.12 Å.", "Parallel spins gain 13.9 meV per Mn by a distortion that changes the crystal's symmetry, to which an opposed order led, and the comparison allows for that.", "The electrons with a U may settle in several states, and this is the lowest that a search found in this cell.", "The ground state's band edges weren't searched for again with spin–orbit coupling, so its gap with that may be too wide."]}}